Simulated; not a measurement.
{"material": "amorphous AlTaO₄ on InGaSb₂", "family": "amorphous insulators on silicon, germanium and other cubic channels", "design": {"channel": "InGaSb2", "host": "Ta", "guest": "Al", "share": 0.5, "nitrogen": 0}, "what": "one cell of amorphous AlTaO₄", "formula": "Al18Ta18O72", "method": "Quenched from the melt with the learned potential PET-MAD, which also gave the vibrations, and relaxed with its cell in r²SCAN (our DFT code). The gap with vibrations is from one snapshot, so its difference from the gap at rest is noisy. A gap is at Γ. It passes over one filled level for every 20 anions, and up to as many empty ones that are spread over fewer than ten atoms. The optical permittivity is from r²SCAN in VASP.", "check_against_measurements": {"summary": "This method failed its check, against internal photoemission from one group on 12 channels and photoemission from seven groups on silicon. Between channels, a change in the insulator's conduction edge over the channel's valence edge was 0.68 eV off (root mean square), where 0.5 was allowed and predicting no change gives 0.70. A change of insulator was 0.69 eV off for electrons, against 0.64, and 0.87 for holes, against 0.92. Without silica, both were about twice as far off as predicting no change. Against internal photoemission, the conduction edges of insulators other than silica lay 0.5 eV too low on silicon, on average, and 0.5 eV too high on germanium. Barriers for holes were 0.7 eV too high on average, and Al₂O₃'s and HfO₂'s on silicon 0.9 to 2.3 eV too high. Nine of the alloy channels weren't compared, SiGe among them. The channel's gap, which the barrier for electrons subtracts, is unchecked, as are the density, the permittivity and the bonds.", "properties": {}}, "caveats": ["By our own rule, a cell is partly crystallised if its cations' strongest Bragg peak is over half a perfect crystal's. Glassy ones have 0.15 to 0.4 of it, and some lie between.", "The hybrid's gaps of these glasses can miss those of real films by about 2 eV either way. Silica's is 9.9 eV against a measured 8.9 (Afanas'ev and Stesmans, 2000)."], "quench_ps": 13.8, "partly_crystallised": false, "density_g_cm3": 5.211, "optical_permittivity_zz": 3.258, "gap_ev": {"r2scan": 4.03, "hse06": 5.15, "dielectric_dependent_pbe0": 6.466, "dielectric_dependent_pbe0_with_vibrations": 6.315}, "cations": {"Al": {"anions_around": 4.5, "median_bond_angstrom": 1.792}, "Ta": {"anions_around": 5.5, "median_bond_angstrom": 1.933}}, "largest_force_left_ev_angstrom": 0.057, "structure_from_learned_potential": {"lattice_angstrom": [[11.606, 0.0, 0.0], [0.0, 11.606, 0.0], [0.0, 0.0, 11.606]], "sites_fractional": [["Ta", 0.4204, 0.5085, 0.3074], ["O", 0.8433, 0.5702, 0.2818], ["O", 0.5708, 0.4711, 0.9513], ["Ta", 0.4348, 0.3722, 0.8942], ["Al", 0.7857, 0.7108, 0.304], ["Ta", 0.9389, 0.5222, 0.1651], ["O", 0.0425, 0.1613, 0.1892], ["Ta", 0.2141, 0.5111, 0.0556], ["Al", 0.6873, 0.0279, 0.2081], ["O", 0.304, 0.7535, 0.6035], ["Al", 0.3653, 0.8952, 0.5204], ["O", 0.9687, 0.1211, 0.4696], ["O", 0.3388, 0.2648, 0.8241], ["Al", 0.2295, 0.982, 0.3424], ["Al", 0.1493, 0.3668, 0.6054], ["Al", 0.5092, 0.0414, 0.349], ["Ta", 0.9386, 0.6291, 0.9359], ["O", 0.0962, 0.518, 0.2241], ["Al", 0.3028, 0.2205, 0.0731], ["O", 0.9843, 0.0785, 0.7565], ["O", 0.0161, 0.2255, 0.9512], ["O", 0.2425, 0.2456, 0.5975], ["O", 0.3702, 0.1936, 0.2082], ["Ta", 0.0763, 0.0884, 0.9007], ["O", 0.5082, 0.3922, 0.2467], ["O", 0.9035, 0.7997, 0.3369], ["Al", 0.3235, 0.2312, 0.3474], ["O", 0.3343, 0.0075, 0.6192], ["O", 0.018, 0.3006, 0.6436], ["O", 0.8151, 0.647, 0.8303], ["O", 0.8254, 0.0216, 0.2664], ["O", 0.6687, 0.0865, 0.8044], ["O", 0.5975, 0.924, 0.2826], ["O", 0.4441, 0.1854, 0.4232], ["Ta", 0.5688, 0.0578, 0.9389], ["O", 0.0281, 0.9823, 0.012], ["O", 0.5668, 0.7042, 0.7751], ["O", 0.5273, 0.3879, 0.748], ["O", 0.8178, 0.5074, 0.0248], ["Al", 0.3309, 0.9758, 0.0741], ["O", 0.5811, 0.0308, 0.4902], ["O", 0.4894, 0.1648, 0.6797], ["O", 0.1414, 0.4706, 0.4925], ["O", 0.9319, 0.3642, 0.1468], ["Ta", 0.2132, 0.7772, 0.8826], ["O", 0.4252, 0.3124, 0.0468], ["O", 0.7892, 0.9652, 0.4921], ["O", 0.2163, 0.6693, 0.0078], ["O", 0.0558, 0.314, 0.3597], ["Al", 0.0609, 0.1681, 0.3452], ["O", 0.5206, 0.9163, 0.8851], ["O", 0.9946, 0.8997, 0.5404], ["Al", 0.0429, 0.2777, 0.0932], ["O", 0.7264, 0.8054, 0.6498], ["O", 0.2543, 0.9011, 0.9641], ["Ta", 0.3177, 0.1474, 0.6979], ["O", 0.1025, 0.6715, 0.5784], ["O", 0.9326, 0.6824, 0.0846], ["O", 0.0524, 0.7143, 0.8661], ["O", 0.4274, 0.5748, 0.6321], ["O", 0.6598, 0.2961, 0.0979], ["O", 0.7481, 0.3335, 0.8398], ["Al", 0.5033, 0.7674, 0.8973], ["O", 0.5561, 0.2326, 0.8955], ["O", 0.5866, 0.1376, 0.2491], ["O", 0.3135, 0.5875, 0.4204], ["O", 0.2125, 0.8862, 0.4647], ["O", 0.4202, 0.089, 0.0123], ["Ta", 0.6455, 0.2383, 0.7478], ["Ta", 0.9129, 0.9497, 0.3835], ["Ta", 0.2503, 0.5869, 0.5675], ["Ta", 0.7047, 0.3967, 0.9853], ["O", 0.4889, 0.6566, 0.2695], ["O", 0.7884, 0.1972, 0.6534], ["Al", 0.522, 0.2601, 0.1739], ["Ta", 0.5474, 0.7773, 0.178], ["O", 0.6813, 0.5584, 0.6331], ["Al", 0.1446, 0.4286, 0.3462], ["O", 0.4986, 0.8276, 0.5717], ["Al", 0.097, 0.0267, 0.1443], ["O", 0.1881, 0.3363, 0.0826], ["O", 0.3829, 0.9596, 0.3789], ["O", 0.7081, 0.7543, 0.1839], ["Al", 0.7094, 0.6778, 0.7282], ["O", 0.5181, 0.4811, 0.4469], ["O", 0.6154, 0.3019, 0.5754], ["Al", 0.5398, 0.1709, 0.5344], ["O", 0.314, 0.4784, 0.9304], ["O", 0.2301, 0.9649, 0.1898], ["O", 0.539, 0.7134, 0.0289], ["O", 0.2102, 0.1334, 0.3731], ["O", 0.3643, 0.7406, 0.8223], ["O", 0.2078, 0.0892, 0.801], ["O", 0.6698, 0.0258, 0.0564], ["Ta", 0.6632, 0.8668, 0.5186], ["O", 0.2278, 0.4736, 0.6824], ["O", 0.4373, 0.8866, 0.1297], ["O", 0.6922, 0.7448, 0.4217], ["Ta", 0.9393, 0.1649, 0.6262], ["Ta", 0.1238, 0.8292, 0.5921], ["Al", 0.4428, 0.7227, 0.6782], ["O", 0.2921, 0.3801, 0.3406], ["O", 0.2013, 0.1119, 0.033], ["O", 0.3211, 0.5308, 0.1708], ["O", 0.0611, 0.9909, 0.3096], ["O", 0.1535, 0.8632, 0.7476], ["O", 0.0448, 0.5096, 0.9941], ["Ta", 0.5575, 0.4677, 0.5995]]}, "structure_after_r2scan": {"lattice_angstrom": [[11.575, 0.125, -0.184], [0.125, 11.61, 0.199], [-0.184, 0.199, 11.613]], "sites_fractional": [["Ta", 0.4166, 0.5059, 0.3084], ["O", 0.8452, 0.5681, 0.2842], ["O", 0.5748, 0.4664, 0.9505], ["Ta", 0.4374, 0.3704, 0.8933], ["Al", 0.79, 0.7098, 0.31], ["Ta", 0.9318, 0.525, 0.1627], ["O", 0.0409, 0.1661, 0.1825], ["Ta", 0.214, 0.5067, 0.0488], ["Al", 0.6815, 0.0216, 0.2174], ["O", 0.3022, 0.7496, 0.6043], ["Al", 0.3655, 0.8994, 0.5215], ["O", 0.9643, 0.1244, 0.4637], ["O", 0.3416, 0.267, 0.8206], ["Al", 0.2277, 0.9862, 0.3419], ["Al", 0.1469, 0.3668, 0.6016], ["Al", 0.5078, 0.0473, 0.357], ["Ta", 0.9432, 0.6382, 0.9326], ["O", 0.0947, 0.5142, 0.2124], ["Al", 0.3059, 0.2176, 0.0699], ["O", 0.9933, 0.0758, 0.7498], ["O", 0.0196, 0.2269, 0.9403], ["O", 0.2421, 0.2452, 0.5952], ["O", 0.3689, 0.1928, 0.2099], ["Ta", 0.0798, 0.0882, 0.8989], ["O", 0.5057, 0.3896, 0.2518], ["O", 0.9076, 0.7987, 0.339], ["Al", 0.3212, 0.2311, 0.3454], ["O", 0.3358, 0.0077, 0.6212], ["O", 0.0164, 0.301, 0.6374], ["O", 0.8214, 0.6464, 0.8217], ["O", 0.8252, 0.0235, 0.2623], ["O", 0.6747, 0.083, 0.8178], ["O", 0.5988, 0.9224, 0.3057], ["O", 0.4442, 0.1888, 0.4267], ["Ta", 0.5654, 0.0536, 0.9432], ["O", 0.0279, 0.9853, 0.0124], ["O", 0.5692, 0.7037, 0.7767], ["O", 0.5319, 0.3849, 0.7512], ["O", 0.8091, 0.5249, 0.0269], ["Al", 0.3267, 0.9789, 0.0776], ["O", 0.5812, 0.0328, 0.4995], ["O", 0.4919, 0.1622, 0.6865], ["O", 0.1385, 0.4721, 0.4864], ["O", 0.9245, 0.3671, 0.1252], ["Ta", 0.2167, 0.781, 0.8829], ["O", 0.4275, 0.31, 0.0475], ["O", 0.7874, 0.9589, 0.4827], ["O", 0.2157, 0.6661, 0.0032], ["O", 0.0488, 0.3185, 0.3509], ["Al", 0.0548, 0.1723, 0.34], ["O", 0.5168, 0.9161, 0.8842], ["O", 0.997, 0.9048, 0.5401], ["Al", 0.04, 0.2814, 0.0814], ["O", 0.7234, 0.8068, 0.6453], ["O", 0.2579, 0.9004, 0.9663], ["Ta", 0.3203, 0.1459, 0.6997], ["O", 0.1024, 0.6727, 0.5756], ["O", 0.9392, 0.6806, 0.0867], ["O", 0.0487, 0.7357, 0.8697], ["O", 0.4273, 0.5717, 0.6339], ["O", 0.6626, 0.3001, 0.1084], ["O", 0.7513, 0.3269, 0.8539], ["Al", 0.5053, 0.7666, 0.8958], ["O", 0.5564, 0.2277, 0.901], ["O", 0.5848, 0.1354, 0.2528], ["O", 0.3103, 0.588, 0.4169], ["O", 0.2133, 0.8897, 0.4643], ["O", 0.4171, 0.0895, 0.0129], ["Ta", 0.6514, 0.2351, 0.7581], ["Ta", 0.9139, 0.9489, 0.3822], ["Ta", 0.2493, 0.5852, 0.5639], ["Ta", 0.7127, 0.3977, 0.9946], ["O", 0.4886, 0.6516, 0.2688], ["O", 0.791, 0.1955, 0.6606], ["Al", 0.5242, 0.2625, 0.1767], ["Ta", 0.547, 0.7742, 0.1803], ["O", 0.6812, 0.5581, 0.6344], ["Al", 0.1408, 0.4291, 0.342], ["O", 0.4967, 0.8216, 0.5665], ["Al", 0.0931, 0.0282, 0.1461], ["O", 0.1873, 0.3337, 0.0746], ["O", 0.3816, 0.9679, 0.3818], ["O", 0.7087, 0.7619, 0.1894], ["Al", 0.7092, 0.6779, 0.7232], ["O", 0.5129, 0.477, 0.4508], ["O", 0.6158, 0.2999, 0.5828], ["Al", 0.5401, 0.1716, 0.5421], ["O", 0.3136, 0.4764, 0.9267], ["O", 0.228, 0.9615, 0.1923], ["O", 0.5353, 0.7141, 0.0331], ["O", 0.2065, 0.1369, 0.3701], ["O", 0.3661, 0.7392, 0.8225], ["O", 0.2151, 0.0897, 0.8056], ["O", 0.6613, 0.0138, 0.0667], ["Ta", 0.6597, 0.8643, 0.5077], ["O", 0.2271, 0.4694, 0.6786], ["O", 0.44, 0.8922, 0.1388], ["O", 0.697, 0.7352, 0.4246], ["Ta", 0.9397, 0.166, 0.621], ["Ta", 0.1281, 0.8292, 0.5909], ["Al", 0.4427, 0.7187, 0.6777], ["O", 0.2886, 0.3799, 0.3399], ["O", 0.2039, 0.1089, 0.0344], ["O", 0.3203, 0.5272, 0.1661], ["O", 0.0597, 0.9943, 0.3076], ["O", 0.1607, 0.8669, 0.7436], ["O", 0.0442, 0.511, 0.9761], ["Ta", 0.5595, 0.4661, 0.6028]]}, "run_times": ["r²SCAN and HSE06 on the channel's crystal in our DFT code (8 atoms): 296 s on 16 vCPUs (Intel Xeon).", "melt, quench and vibrations of the glass with PET-MAD, 6 runs (108 atoms): 1,697 to 1,790 s each on 4 vCPUs (AMD EPYC).", "r²SCAN relaxation of the glass in our DFT code, 6 runs (108 atoms): 125 to 575 s each on 16 vCPUs (AMD EPYC).", "levels of the glass in our DFT code, once with HSE06 and twice with dielectric-dependent PBE0, 6 runs (108 atoms): 189 to 618 s each on 16 vCPUs (AMD EPYC, Intel Xeon).", "melt and quench of the insulator on the channel with PET-MAD, 10 runs (274 atoms): 667 to 1,857 s each on 16 vCPUs (AMD EPYC, Intel Xeon).", "r²SCAN relaxation of the stack in our DFT code, 10 runs (274 atoms): 377 to 624 s each on 16 vCPUs (AMD EPYC, Intel Xeon)."]}